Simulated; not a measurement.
{"formula": "Mg6IrBi2", "space_group": "Immm", "property": "relaxed structure and formation energy", "method": {"name": "r²SCAN+rVV10", "program": "our DFT code"}, "notes": ["A learned potential took the relaxation's first steps, and DFT finished it. No distortion of lower symmetry was looked for, except any that an order of spins or orbitals brings, so the crystal may be unstable against one.", "The hull is built from a list of measured and predicted phases of these elements, in the same method. Most of those were relaxed by a learned potential and then loosely by DFT, which in a few left the potential's cell as it was.", "In our tests the cohesive energies of 22 transition metals missed by 0.4 eV per atom on average, and a compound carries its elements' errors in proportion.", "Without spin–orbit coupling, which lowers free atoms of Tl, Pb, Bi and Po, the cohesive energy is too high.", "The states at the Fermi level are averaged over about 0.1 eV.", "A label such as Mg1 counts that element's sites, in the structure's order.", "The formation energy is relative to hcp Mg, fcc Ir and rhombohedral Bi."], "caution": "Some of these results are doubtful; see the notes after them.", "structure": {"cell": {"a": 4.599, "b": 6.968, "c": 14.02}, "sites": [["Mg", "4g", 0, 0.2047, 0], ["Mg", "8l", 0, 0.2671, 0.3558], ["Ir", "2b", 0, 0.5, 0.5], ["Bi", "4j", 0.5, 0, 0.3253]], "relaxed_in": "r²SCAN+rVV10", "before_relaxation": {"source": "a calculated one from the Alexandria database", "space_group": "Immm", "cell": {"a": 4.65, "b": 7.005, "c": 14.383}, "sites": [["Mg", "4g", 0, 0.204, 0], ["Mg", "8l", 0, 0.273, 0.355], ["Ir", "2b", 0, 0.5, 0.5], ["Bi", "4j", 0.5, 0, 0.3285]]}}, "values": {"formation_energy_eV_per_atom": -0.251, "energy_above_hull_meV_per_atom": 60, "cohesive_energy_eV_per_atom": 2.87, "band_gap_eV": 0.0, "states_at_fermi_level_per_eV_per_atom": 0.3, "unenhanced_sommerfeld_coefficient_mJ_per_K2_per_mol_of_atoms": 0.72, "density_g_per_cm3": 5.59, "volume_Å3_per_atom": 24.96, "magnetic_order": "none", "formation_energy_with_spin_orbit_eV_per_atom": -0.237, "band_gap_with_spin_orbit_eV": 0.0, "states_at_fermi_level_with_spin_orbit_per_eV_per_atom": 0.26, "dimensions_of_bonding": 3, "is_polar": false, "nearest_neighbours_Å": {"Mg–Ir": 2.59, "Mg–Bi": 2.99}, "neighbours": {"Mg1": "2 Ir at 2.71 Å, 5 Mg (1 at 2.85 and 4 at 3.07 Å) and 2 Bi at 3.20 Å", "Mg2": "1 Ir at 2.59 Å, 3 Bi (2 at 2.99 and 1 at 3.01 Å) and 3 Mg (2 at 3.07 and 1 at 3.25 Å)", "Ir": "8 Mg (4 at 2.59 and 4 at 2.71 Å) [cube]", "Bi": "8 Mg (4 at 2.99, 2 at 3.01 and 2 at 3.20 Å) [distorted cube]"}, "lowest_mixture_of_other_formulas": [{"formula": "Mg3Bi2", "space_group": "P-3m1", "share_of_atoms": 0.556, "formation_energy_eV_per_atom": -0.31, "structure_is_from": "the Materials Project"}, {"formula": "Mg3Ir", "space_group": "P6_3cm", "share_of_atoms": 0.444, "formation_energy_eV_per_atom": -0.312, "structure_is_from": "the Materials Project"}], "energy_above_that_mixture_meV_per_atom": 60}, "notes_on_the_results": {"notes": ["The values with spin–orbit coupling rest on a further run, with no atom moved. All the others leave it out. In our tests on six compounds, our DFT code and VASP differed by 0.01 eV per atom on average in the coupling's effect on the formation energy. The coupling's change in the states at the Fermi level is only rough, above all near a band's edge, since its tetrahedra aren't corrected for the bands' curvature.", "Another structure of this formula, one from Alexandria in space group P-62m, lies 27 meV per atom below the crystal. That structure has a formation energy of −0.278 eV per atom and 22.5 Å³ per atom, and is listed with 9 atoms in its primitive cell. On its own mesh of k-points, that structure's gap is zero in r²SCAN+rVV10.", "No moments survive from a start with parallel spins. The first, coarse run had moments, which died in the relaxation."], "on_the_method": {"known_error": "On compounds with a large volume per atom in our tests, it missed measured formation enthalpies by 0.06 eV per atom and volumes by 1.7% on average. Its competing phases and elements may have used any of our builds. Put on one zero, their energies agreed within 0.13 meV per atom in nine of ten, but about one magnetic run in fifty ended in another state."}}, "run_times": {"relaxation_and_ground_state": ["The learned potential PET-MAD, first guess at the structure, which DFT may not use (9 atoms): 15 s on 4 vCPUs (Intel Xeon).", "Our DFT code, r²SCAN+rVV10 single point, 3 runs (9 atoms): from 9 s (135 k-points, light settings) to 25 s (48 k-points, spin-polarised) on 4 vCPUs (Intel Xeon), summing to 52 s.", "Our DFT code, r²SCAN+rVV10 single point (9 atoms, 432 k-points): 7 s on 16 vCPUs (Intel Xeon).", "Our DFT code, r²SCAN+rVV10 relaxation (9 atoms, 200 k-points, spin-polarised, 7 steps): 20 s on 16 vCPUs (Intel Xeon).", "Our DFT code, r²SCAN+rVV10 single point with band energies (9 atoms, 192 k-points, bands at 175 k-points): 14 s on 16 vCPUs (Intel Xeon).", "Our DFT code, r²SCAN+rVV10 single point with density of states (9 atoms, 135 k-points, 1,080-point k-mesh for the density of states): 9 s on 16 vCPUs (Intel Xeon).", "Our DFT code, r²SCAN+rVV10+SOC single point with density of states (9 atoms, 135 k-points, 1,080-point k-mesh for the density of states): 33 s on 16 vCPUs (Intel Xeon).", "Together these used 27 vCPU-minutes."]}}